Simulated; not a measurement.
{"formula": "Tl2Sc2PaSe6", "space_group": "C2/m", "property": "orbital make-up of the electronic states", "method": {"name": "r²SCAN+rVV10, with Löwdin's projections of the states", "program": "our DFT code", "known_error": "In our tests on 61 crystals, our DFT code and VASP agreed within 0.05 eV on a centre and 1 point on a share nine times in ten, but another choice of orbitals often changes a share by 10 to 60% of itself, and typically moves a centre by 0.1 eV, or by 0.3 for an early metal's d and 0.7 for a metal's p."}, "notes": ["Our DFT code projects the states on free atoms' orbitals, made orthogonal by Löwdin's method, and our own script averages over energy, so counts and shares are approximate.", "A shell's centre is the mean energy of the middle 80% of its filled states, over all its element's atoms, and its marks are the means around their 10% and 90% points. Its count includes its share of the bonds, so a formally empty shell has one too.", "Energies are from the valence-band top, and states are counted down to −12 eV, or −17 for Tl 6s, Tl 6p, Sc 3d, Pa 6d and Se 4p. A shell may have gaps between its marks, so its centre is a mean and needn't be a level. Weight in a distant band can pull a mark far out, and the centre too.", "In reality the 5f states of Pa are much changed by spin–orbit coupling and by correlation, which are left out, so their figures are only a rough guide.", "The shares of the highest filled and the lowest empty state are means over any states that are degenerate with them. Those within 0.3 eV can differ, since a flatter band nearby can outweigh that state.", "The rest of the states lies in shells that aren't named, such as most elements' outer s, or in no orbital, as between the atoms. Most metals' empty p shells aren't projected on, so their neighbours' counts and shares take in part of that weight.", "The d shells of Sc and Pa are wide enough to take in part of the neighbours' states, so their weight in the filled states can be too high.", "These states are calculated without spin–orbit coupling, which would split Se 4p and Tl 6p.", "The remaining notes are on the crystal's structure and ground state.", "Few compounds of Pa have been made, so a missing competing phase is likelier than usual.", "A partly filled 5f shell has several states in r²SCAN, and a calculation can end in one that is up to 0.1 eV per atom above the lowest, with another gap and another ranking of the magnetic orders.", "r²SCAN puts the filled 5f levels of protactinium too high and the empty ones too low, so the real gap may be much wider than r²SCAN's.", "With spin–orbit coupling a gap in r²SCAN+rVV10 is usually too narrow, so it needn't be nearer the real one than the gap without.", "r²SCAN+rVV10 can choose the wrong magnetic order, or give one to a crystal that really has none."], "caution": "The crystal's structure or ground state is in some doubt; see the notes after the results.", "values": {"filled_shells": {"Tl 6s": {"electrons_per_atom": 1.9, "centre_eV": -5.56, "lower_mark_eV": -6.9, "upper_mark_eV": -2.2}, "Tl 6p": {"electrons_per_atom": 0.9, "centre_eV": null, "lower_mark_eV": null, "upper_mark_eV": -2.7}, "Sc 3d": {"electrons_per_atom": 1.6, "centre_eV": null, "lower_mark_eV": null, "upper_mark_eV": -2.3}, "Pa 6d": {"electrons_per_atom": 2.5, "centre_eV": null, "lower_mark_eV": null, "upper_mark_eV": -2.7}, "Pa 5f": {"electrons_per_atom": 1.8, "centre_eV": -1.07, "lower_mark_eV": -3.3, "upper_mark_eV": 0.0}, "Se 4p": {"electrons_per_atom": 4.6, "centre_eV": -3.3, "lower_mark_eV": -4.9, "upper_mark_eV": -2.1}}, "shares_within_0.3_eV_of_the_valence_band_top_percent": {"Pa 5f": 96, "Sc 3d": 2, "Se 4p": 1, "Tl 6p": 1}, "shares_within_0.3_eV_of_the_conduction_band_bottom_percent": {"Sc 3d": 50, "Pa 5f": 27, "Pa 6d": 8, "Se 4p": 6, "Tl 6p": 4, "the rest": 5}, "shares_of_the_highest_filled_state_percent": {"Pa 5f": 98, "Se 4p": 1, "Sc 3d": 1}, "shares_of_the_lowest_empty_state_percent": {"Sc 3d": 48, "Pa 5f": 21, "Pa 6d": 12, "Tl 6p": 10, "Se 4p": 4, "the rest": 7}}, "structure": {"cell": {"a": 6.892, "b": 12.003, "c": 8.04, "beta": 106.33}, "sites": [["Tl", "4g", 0, 0.1628, 0], ["Sc", "4h", 0, 0.3326, 0.5], ["Pa", "2c", 0, 0, 0.5], ["Se", "4i", 0.2832, 0, 0.3005], ["Se", "8j", 0.2378, 0.173, 0.6993]], "relaxed_in": "r²SCAN+rVV10", "starting_structure": "a calculated one from the Alexandria database"}, "ground_state": {"method": "r²SCAN+rVV10", "program": "our DFT code", "energy_above_hull_meV_per_atom": 24, "magnetic_order": "antiferromagnetic"}, "notes_on_the_results": {"notes": ["Part of Tl 6p lies far down, among the s bands, which pull its lower mark down to −13.4 eV, and can pull its centre too, which comes out at −5.57 eV, so neither is given as a value.", "Part of Sc 3d lies far down, among the s bands, which pull its lower mark down to −9.0 eV, and can pull its centre too, which comes out at −3.42 eV, so neither is given as a value.", "Part of Pa 6d lies far down, among the s bands, which pull its lower mark down to −13.6 eV, and can pull its centre too, which comes out at −5.18 eV, so neither is given as a value.", "The remaining notes are on the crystal's structure and ground state.", "The ground state's moments on protactinium are the spins alone, without the orbital moments that spin–orbit coupling brings. The real moments on protactinium, and their order, may be quite different, or they may vanish.", "The ground state's band edges weren't searched for again with spin–orbit coupling, so its gap with that may be too wide."]}, "run_times": {"this_property": ["Our DFT code, r²SCAN+rVV10 single point with density of states (22 atoms, 60 k-points, 280-point k-mesh for the density of states, spin-polarised): 6.0 min on 16 vCPUs (AMD EPYC)."]}}